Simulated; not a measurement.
{"series": "Ions by the loss of X from WFX, in the gas", "what_changes": "the ligand X", "about": "These values are gathered from the members' own records, and the series may have further members that aren't given here. A pair of members is compared in the methods that have both. The methods disagree on it if two put it in opposite orders, each by more than any stated margin, and it's otherwise too close to tell if one is within that margin. Signs are counted likewise. A percentage is null where the mean size is within the margin. Agreement between methods doesn't show that they're right.", "quantities": [{"quantity": "the threshold at 0 K of dissociative attachment, with the electron on what is lost, in eV", "methods_and_checks": ["A threshold is the least energy that an electron has to bring for the parts at rest, with no barrier or resonance calculated, and a negative one means that the step gives out energy. Single points in PySCF, in a triple-zeta basis with diffuse functions (quadruple zeta for CCSD(T)), on ωB97X-D3(BJ) structures, with a shared spin–orbit shift and, unless the value is vertical, zero-point energy. A member may never have been made. Each ion has the lowest form that any start reached. Other isomers weren't searched for, and may lie lower. Thresholds of attachment aren't checked against measurements."], "members": [{"member": "e⁻ + WHF → WF + H⁻ (X = H)", "ωB97M-V": 2.36, "PBE0-D3(BJ)": 2.41, "r²SCAN-D4": 2.37, "B2GP-PLYP-D3(BJ)": 2.56, "CCSD(T)": 2.34}, {"member": "e⁻ + WF2 → WF + F⁻ (X = F)", "note": "The methods disagree on the spin of WF2: the singlet is lower in r²SCAN-D4, by up to 0.13 eV. The relaxed WF2 is taken as the triplet in every method. The methods disagree on the spin of WF2: the quintet is lower in r²SCAN-D4, by up to 0.09 eV. The relaxed WF2 is taken as the triplet in every method.", "ωB97M-V": 3.27, "PBE0-D3(BJ)": 2.8, "r²SCAN-D4": 2.74, "B2GP-PLYP-D3(BJ)": 3.19, "CCSD(T)": 3.05}, {"member": "e⁻ + WFCl → WF + Cl⁻ (X = Cl)", "note": "The methods disagree on the spin of WFCl: the quintet is lower in PBE0-D3(BJ) and r²SCAN-D4, by up to 0.44 eV. The relaxed WFCl is taken as the triplet in every method. The methods disagree on the spin of WFCl: the singlet is lower in r²SCAN-D4, by up to 0.13 eV. The relaxed WFCl is taken as the triplet in every method. Its own record has more doubts.", "ωB97M-V": 1.48, "PBE0-D3(BJ)": 1.05, "r²SCAN-D4": 0.91, "B2GP-PLYP-D3(BJ)": 1.5, "CCSD(T)": 1.3}, {"member": "e⁻ + WF(NH2) → WF + NH2⁻ (X = NH2, amido)", "note": "The methods disagree on the spin of WF(NH2): the quintet is lower in PBE0-D3(BJ) and r²SCAN-D4, by up to 0.37 eV. The relaxed WF(NH2) is taken as the triplet in every method. The methods disagree on the spin of WF(NH2): the singlet is lower in r²SCAN-D4, by up to 0.10 eV. The relaxed WF(NH2) is taken as the triplet in every method.", "ωB97M-V": 3.97, "PBE0-D3(BJ)": 3.63, "r²SCAN-D4": 3.48, "B2GP-PLYP-D3(BJ)": 3.97, "CCSD(T)": 3.72}, {"member": "e⁻ + WF(OH) → WF + OH⁻ (X = OH, hydroxo)", "note": "The methods disagree on the spin of WF(OH): the singlet is lower in r²SCAN-D4, by up to 0.12 eV. The relaxed WF(OH) is taken as the triplet in every method.", "ωB97M-V": 3.89, "PBE0-D3(BJ)": 3.48, "r²SCAN-D4": 3.34, "B2GP-PLYP-D3(BJ)": 3.85, "CCSD(T)": 3.64}], "agreement": {"margin": 0.05, "all methods": {"on_each_member's_sign": {"agree": 5, "disagree": 0}, "on_each_pair's_order": {"agree": 10, "disagree": 0}}, "PBE0-D3(BJ) against ωB97M-V": {"on_each_member's_sign": {"agree": 5, "disagree": 0}, "on_each_pair's_order": {"agree": 10, "disagree": 0}, "mean_difference": -0.32, "mean_absolute_difference_as_percent_of_the_mean_size": 11.4, "mean_absolute_difference_in_changes_between_members_as_percent_of_their_mean_size": 17.4}, "r²SCAN-D4 against ωB97M-V": {"on_each_member's_sign": {"agree": 5, "disagree": 0}, "on_each_pair's_order": {"agree": 10, "disagree": 0}, "mean_difference": -0.426, "mean_absolute_difference_as_percent_of_the_mean_size": 14.4, "mean_absolute_difference_in_changes_between_members_as_percent_of_their_mean_size": 18.7}, "B2GP-PLYP-D3(BJ) against ωB97M-V": {"on_each_member's_sign": {"agree": 5, "disagree": 0}, "on_each_pair's_order": {"agree": 10, "disagree": 0}, "mean_difference": 0.02, "mean_absolute_difference_as_percent_of_the_mean_size": 2.3, "mean_absolute_difference_in_changes_between_members_as_percent_of_their_mean_size": 9.5}, "CCSD(T) against ωB97M-V": {"on_each_member's_sign": {"agree": 5, "disagree": 0}, "on_each_pair's_order": {"agree": 10, "disagree": 0}, "mean_difference": -0.184, "mean_absolute_difference_as_percent_of_the_mean_size": 6.1, "mean_absolute_difference_in_changes_between_members_as_percent_of_their_mean_size": 8.1}}}, {"quantity": "the threshold at 0 K of dissociative ionisation, in eV", "methods_and_checks": ["A threshold is the least energy that an electron has to bring for the parts at rest, with no barrier or resonance calculated, and a negative one means that the step gives out energy. Single points in PySCF, in a triple-zeta basis with diffuse functions (quadruple zeta for CCSD(T)), on ωB97X-D3(BJ) structures, with a shared spin–orbit shift and, unless the value is vertical, zero-point energy. A member may never have been made. Each ion has the lowest form that any start reached. Other isomers weren't searched for, and may lie lower. The check that follows covers only the members that are marked as within it. On 16 measured thresholds of dissociative ionisation (of halomethanes, three hydrides and three carbonyls), ωB97M-V is off by a mean of 0.25 eV (2.1%), which passes the limit of 3% that was set beforehand, as do its trends."], "members": [{"member": "e⁻ + WHF → WF⁺ + H + 2 e⁻ (X = H)", "ωB97M-V": 11.1, "PBE0-D3(BJ)": 11.07, "r²SCAN-D4": 11.15, "B2GP-PLYP-D3(BJ)": 11.0, "CCSD(T)": 11.06}, {"member": "e⁻ + WF2 → WF⁺ + F + 2 e⁻ (X = F)", "note": "The methods disagree on the spin of WF2: the singlet is lower in r²SCAN-D4, by up to 0.13 eV. The relaxed WF2 is taken as the triplet in every method. The methods disagree on the spin of WF2: the quintet is lower in r²SCAN-D4, by up to 0.09 eV. The relaxed WF2 is taken as the triplet in every method.", "ωB97M-V": 14.58, "PBE0-D3(BJ)": 14.1, "r²SCAN-D4": 14.12, "B2GP-PLYP-D3(BJ)": 14.47, "CCSD(T)": 14.39}, {"member": "e⁻ + WFCl → WF⁺ + Cl + 2 e⁻ (X = Cl)", "note": "The methods disagree on the spin of WFCl: the quintet is lower in PBE0-D3(BJ) and r²SCAN-D4, by up to 0.44 eV. The relaxed WFCl is taken as the triplet in every method. The methods disagree on the spin of WFCl: the singlet is lower in r²SCAN-D4, by up to 0.13 eV. The relaxed WFCl is taken as the triplet in every method.", "ωB97M-V": 13.03, "PBE0-D3(BJ)": 12.66, "r²SCAN-D4": 12.57, "B2GP-PLYP-D3(BJ)": 12.93, "CCSD(T)": 12.82}, {"member": "e⁻ + WF(NH2) → WF⁺ + NH2 + 2 e⁻ (X = NH2, amido)", "note": "The methods disagree on the spin of WF(NH2): the quintet is lower in PBE0-D3(BJ) and r²SCAN-D4, by up to 0.37 eV. The relaxed WF(NH2) is taken as the triplet in every method. The methods disagree on the spin of WF(NH2): the singlet is lower in r²SCAN-D4, by up to 0.10 eV. The relaxed WF(NH2) is taken as the triplet in every method.", "ωB97M-V": 12.61, "PBE0-D3(BJ)": 12.26, "r²SCAN-D4": 12.1, "B2GP-PLYP-D3(BJ)": 12.55, "CCSD(T)": 12.44}, {"member": "e⁻ + WF(OH) → WF⁺ + OH + 2 e⁻ (X = OH, hydroxo)", "note": "The methods disagree on the spin of WF(OH): the singlet is lower in r²SCAN-D4, by up to 0.12 eV. The relaxed WF(OH) is taken as the triplet in every method.", "ωB97M-V": 13.57, "PBE0-D3(BJ)": 13.14, "r²SCAN-D4": 13.05, "B2GP-PLYP-D3(BJ)": 13.52, "CCSD(T)": 13.42}], "agreement": {"margin": 0.05, "all methods": {"on_each_member's_sign": {"agree": 5, "disagree": 0}, "on_each_pair's_order": {"agree": 10, "disagree": 0}}, "PBE0-D3(BJ) against ωB97M-V": {"on_each_member's_sign": {"agree": 5, "disagree": 0}, "on_each_pair's_order": {"agree": 10, "disagree": 0}, "mean_difference": -0.332, "mean_absolute_difference_as_percent_of_the_mean_size": 2.6, "mean_absolute_difference_in_changes_between_members_as_percent_of_their_mean_size": 12.4}, "r²SCAN-D4 against ωB97M-V": {"on_each_member's_sign": {"agree": 5, "disagree": 0}, "on_each_pair's_order": {"agree": 10, "disagree": 0}, "mean_difference": -0.38, "mean_absolute_difference_as_percent_of_the_mean_size": 3.1, "mean_absolute_difference_in_changes_between_members_as_percent_of_their_mean_size": 15.0}, "B2GP-PLYP-D3(BJ) against ωB97M-V": {"on_each_member's_sign": {"agree": 5, "disagree": 0}, "on_each_pair's_order": {"agree": 10, "disagree": 0}, "mean_difference": -0.084, "mean_absolute_difference_as_percent_of_the_mean_size": 0.6, "mean_absolute_difference_in_changes_between_members_as_percent_of_their_mean_size": 2.0}, "CCSD(T) against ωB97M-V": {"on_each_member's_sign": {"agree": 5, "disagree": 0}, "on_each_pair's_order": {"agree": 10, "disagree": 0}, "mean_difference": -0.152, "mean_absolute_difference_as_percent_of_the_mean_size": 1.2, "mean_absolute_difference_in_changes_between_members_as_percent_of_their_mean_size": 4.8}}}, {"quantity": "the threshold at 0 K of dissociative attachment, with the electron on what remains, in eV", "methods_and_checks": ["A threshold is the least energy that an electron has to bring for the parts at rest, with no barrier or resonance calculated, and a negative one means that the step gives out energy. Single points in PySCF, in a triple-zeta basis with diffuse functions (quadruple zeta for CCSD(T)), on ωB97X-D3(BJ) structures, with a shared spin–orbit shift and, unless the value is vertical, zero-point energy. A member may never have been made. Each ion has the lowest form that any start reached. Other isomers weren't searched for, and may lie lower. Thresholds of attachment aren't checked against measurements."], "members": [{"member": "e⁻ + WHF → WF⁻ + H (X = H)", "ωB97M-V": 1.77, "PBE0-D3(BJ)": 1.95, "r²SCAN-D4": 2.08, "B2GP-PLYP-D3(BJ)": 1.83, "CCSD(T)": 1.72}, {"member": "e⁻ + WF2 → WF⁻ + F (X = F)", "note": "The methods disagree on the spin of WF2: the singlet is lower in r²SCAN-D4, by up to 0.13 eV. The relaxed WF2 is taken as the triplet in every method. The methods disagree on the spin of WF2: the quintet is lower in r²SCAN-D4, by up to 0.09 eV. The relaxed WF2 is taken as the triplet in every method.", "ωB97M-V": 5.25, "PBE0-D3(BJ)": 4.98, "r²SCAN-D4": 5.05, "B2GP-PLYP-D3(BJ)": 5.3, "CCSD(T)": 5.05}, {"member": "e⁻ + WFCl → WF⁻ + Cl (X = Cl)", "note": "The methods disagree on the spin of WFCl: the quintet is lower in PBE0-D3(BJ) and r²SCAN-D4, by up to 0.44 eV. The relaxed WFCl is taken as the triplet in every method. The methods disagree on the spin of WFCl: the singlet is lower in r²SCAN-D4, by up to 0.13 eV. The relaxed WFCl is taken as the triplet in every method.", "ωB97M-V": 3.7, "PBE0-D3(BJ)": 3.53, "r²SCAN-D4": 3.5, "B2GP-PLYP-D3(BJ)": 3.76, "CCSD(T)": 3.48}, {"member": "e⁻ + WF(NH2) → WF⁻ + NH2 (X = NH2, amido)", "note": "The methods disagree on the spin of WF(NH2): the quintet is lower in PBE0-D3(BJ) and r²SCAN-D4, by up to 0.37 eV. The relaxed WF(NH2) is taken as the triplet in every method. The methods disagree on the spin of WF(NH2): the singlet is lower in r²SCAN-D4, by up to 0.10 eV. The relaxed WF(NH2) is taken as the triplet in every method.", "ωB97M-V": 3.28, "PBE0-D3(BJ)": 3.13, "r²SCAN-D4": 3.04, "B2GP-PLYP-D3(BJ)": 3.38, "CCSD(T)": 3.1}, {"member": "e⁻ + WF(OH) → WF⁻ + OH (X = OH, hydroxo)", "note": "The methods disagree on the spin of WF(OH): the singlet is lower in r²SCAN-D4, by up to 0.12 eV. The relaxed WF(OH) is taken as the triplet in every method.", "ωB97M-V": 4.24, "PBE0-D3(BJ)": 4.01, "r²SCAN-D4": 3.98, "B2GP-PLYP-D3(BJ)": 4.35, "CCSD(T)": 4.08}], "agreement": {"margin": 0.05, "all methods": {"on_each_member's_sign": {"agree": 5, "disagree": 0}, "on_each_pair's_order": {"agree": 10, "disagree": 0}}, "PBE0-D3(BJ) against ωB97M-V": {"on_each_member's_sign": {"agree": 5, "disagree": 0}, "on_each_pair's_order": {"agree": 10, "disagree": 0}, "mean_difference": -0.128, "mean_absolute_difference_as_percent_of_the_mean_size": 5.5, "mean_absolute_difference_in_changes_between_members_as_percent_of_their_mean_size": 12.4}, "r²SCAN-D4 against ωB97M-V": {"on_each_member's_sign": {"agree": 5, "disagree": 0}, "on_each_pair's_order": {"agree": 10, "disagree": 0}, "mean_difference": -0.118, "mean_absolute_difference_as_percent_of_the_mean_size": 6.6, "mean_absolute_difference_in_changes_between_members_as_percent_of_their_mean_size": 14.9}, "B2GP-PLYP-D3(BJ) against ωB97M-V": {"on_each_member's_sign": {"agree": 5, "disagree": 0}, "on_each_pair's_order": {"agree": 10, "disagree": 0}, "mean_difference": 0.076, "mean_absolute_difference_as_percent_of_the_mean_size": 2.1, "mean_absolute_difference_in_changes_between_members_as_percent_of_their_mean_size": 2.0}, "CCSD(T) against ωB97M-V": {"on_each_member's_sign": {"agree": 5, "disagree": 0}, "on_each_pair's_order": {"agree": 10, "disagree": 0}, "mean_difference": -0.162, "mean_absolute_difference_as_percent_of_the_mean_size": 4.4, "mean_absolute_difference_in_changes_between_members_as_percent_of_their_mean_size": 4.8}}}]}